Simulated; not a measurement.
{"material": "amorphous Si₆₀B₃₂Zr₈ oxide", "family": "silicate glasses and oxynitrides", "design": {"base": "Si", "second": "B", "second_percent": 32, "third": "Zr", "third_percent": 8, "fourth": null, "fourth_percent": 0, "nitrogen": 0}, "nominal_atomic_percent": {"B": 11.27, "O": 64.79, "Si": 21.13, "Zr": 2.82}, "method": "One cell of this glass, which learned potentials quenched from the melt and DFT then relaxed. One cell's values scatter about the glass's. Springs kept the hot anions from pairing. So fast a quench leaves more disorder than a real glass has, and the composition may really crystallise or unmix. VASP then calculated the cells in r²SCAN+rVV10 at one k-point, without spin. A learned potential proposes how the ions follow a strain or a field, and directions in which it slides are pinned. That can leave one cell's modulus a fifth too high. The moduli are Voigt's averages, an upper bound. Neighbours are counted within 1.32 times the cation's usual distance to its three nearest anions, and their means are over the cations. The mean bond length averages each kind of bond's median. The formation energy is from the elements' crystals and molecules, with no correction. The electrons' responses are plain r²SCAN's. The spectrum is of independent electrons on a finer mesh, with the empty bands raised by HSE06's shift. Tauc's line is fitted where α is 30,000 to 100,000 per cm, and no gap is given where it ends well below the cells' lowest transitions. The index is at 633 nm, from ε∞ in a finite field, with that spectrum's dispersion.", "check_against_measurements": {"summary": "Against measurements on dense films and bulk glasses of oxides and oxynitrides, this method's mean error, and its root-mean-square error in a change, were: density 1% low and 5% (45 cases); Young's modulus 18% low and 21% (29 cases); index 1% high and 3% (34 cases); dielectric constant κ 3% low and 37% (76 cases); Tauc gap 13% low and 23% (31 cases, and 1 with no value). Over amorphous materials of all sorts, they were 1% high and 2% for 50 bond lengths, and 1% high and 13% for 53 coordination numbers. No formation energy or thermal conductivity was compared.", "properties": {"density": {"bar": "met", "least_change_taken_as_resolved": "12%"}, "Young's modulus": {"bar": "missed, with an error in a change of 21% (23% among films), against a bar of 11% and 64% for predicting no change", "least_change_taken_as_resolved": "26%"}, "refractive index": {"bar": "missed, with an error in a change of 4.1% among films, against a bar of 3.5% and 19% for predicting no change", "least_change_taken_as_resolved": "7%"}, "dielectric constant κ": {"bar": "missed, with an error in a change of 37% (45% among films), against a bar of 15% and 90% for predicting no change", "least_change_taken_as_resolved": "57%"}, "Tauc gap": {"bar": "missed, with an error in a change of 23%, against a bar of 9% and 39% for predicting no change", "least_change_taken_as_resolved": "26%"}, "mean bond length": {"bar": "missed, with an error in a change of 2.7% among films, against a bar of 2% and 22% for predicting no change", "least_change_taken_as_resolved": "4%"}, "mean coordination number": {"bar": "missed, with an error in a change of 13% (15% among films), against a bar of 10% and 69% for predicting no change", "least_change_taken_as_resolved": "17%"}}}, "atoms_in_the_cell": {"B": 12, "O": 66, "Si": 21, "Zr": 3}, "density_g_per_cm3": 2.439, "youngs_modulus_gpa": 60.223, "mean_coordination": 3.806, "mean_bond_length_angstrom": 1.601, "formation_energy_ev_per_atom": -2.884, "bulk_modulus_gpa": 46.208, "shear_modulus_gpa": 23.474, "failures": [], "structure_from_the_learned_potential": {"cubic_cell_side_angstrom": 11.179, "positions_angstrom": {"B": [[1.854, 8.82, 1.605], [3.617, 5.667, 7.411], [9.578, 6.334, 2.107], [4.65, 11.126, 9.573], [9.734, 9.837, 0.819], [3.524, 5.127, 9.808], [0.256, 9.144, 7.828], [3.05, 9.479, 8.727], [8.03, 3.666, 8.843], [4.327, 6.921, 2.863], [10.88, 8.271, 2.355], [9.728, 5.988, 6.085]], "O": [[0.363, 1.03, 2.79], [2.504, 8.411, 0.498], [7.269, 9.034, 7.177], [4.374, 8.049, 5.642], [9.981, 10.959, 11.126], [2.084, 1.55, 9.035], [4.693, 1.138, 10.248], [1.873, 10.117, 1.969], [6.417, 6.448, 11.028], [2.729, 8.229, 9.118], [11.083, 5.89, 6.09], [5.64, 1.43, 2.757], [8.508, 9.34, 0.447], [8.15, 3.206, 1.304], [10.38, 5.879, 1.103], [7.545, 3.655, 3.728], [4.395, 5.537, 6.279], [0.468, 9.874, 8.967], [9.011, 6.692, 10.236], [9.091, 7.022, 6.738], [7.492, 4.526, 9.741], [3.796, 2.902, 1.633], [0.414, 7.442, 10.519], [1.809, 1.157, 0.529], [6.079, 4.625, 1.752], [7.093, 6.83, 8.494], [0.996, 7.946, 2.283], [3.502, 10.395, 9.649], [1.473, 0.564, 6.25], [10.046, 2.885, 4.067], [2.751, 9.931, 4.835], [10.639, 0.91, 7.85], [2.261, 5.878, 7.305], [9.914, 7.439, 2.834], [1.779, 7.527, 5.304], [4.2, 5.504, 8.617], [10.303, 0.514, 5.125], [5.096, 6.3, 3.82], [4.46, 4.608, 10.848], [0.66, 3.508, 7.908], [4.413, 6.586, 1.551], [10.96, 9.747, 6.685], [9.268, 3.906, 8.3], [2.982, 0.933, 2.989], [10.65, 2.389, 10.04], [6.688, 6.822, 5.864], [10.519, 9.498, 1.821], [7.154, 0.433, 6.934], [2.948, 9.823, 7.406], [8.248, 10.468, 9.097], [4.044, 0.705, 6.083], [8.269, 2.561, 5.963], [3.103, 3.011, 6.93], [5.687, 10.589, 8.844], [2.788, 3.794, 9.505], [3.445, 7.921, 3.225], [0.555, 7.817, 7.729], [8.395, 5.744, 2.402], [9.019, 5.04, 5.4], [11.03, 4.984, 9.9], [2.61, 6.017, 10.406], [4.044, 2.805, 4.407], [7.351, 0.533, 0.161], [7.318, 2.578, 8.45], [5.695, 2.642, 6.438], [8.909, 0.771, 2.938]], "Si": [[3.049, 8.357, 4.755], [7.105, 2.045, 6.935], [10.242, 1.29, 3.715], [7.046, 10.406, 7.986], [5.166, 6.647, 5.412], [8.343, 10.684, 10.663], [1.132, 6.808, 6.609], [8.77, 3.568, 4.82], [1.725, 0.523, 2.065], [7.521, 6.144, 9.883], [10.68, 3.66, 9.055], [5.325, 5.563, 0.68], [7.556, 7.437, 7.071], [4.204, 2.319, 5.943], [10.507, 6.254, 10.708], [11.081, 0.177, 6.486], [2.812, 10.853, 6.16], [4.151, 2.047, 2.966], [2.14, 2.967, 8.212], [2.057, 7.507, 10.411], [7.577, 4.379, 2.259]], "Zr": [[7.416, 1.489, 1.903], [3.342, 2.377, 10.962], [0.336, 0.619, 9.639]]}}, "structure_relaxed_by_dft": {"cubic_cell_side_angstrom": 11.174, "positions_angstrom": {"B": [[1.871, 8.822, 1.631], [3.609, 5.662, 7.401], [9.582, 6.328, 2.11], [4.644, 11.133, 9.57], [9.742, 9.82, 0.807], [3.511, 5.128, 9.802], [0.256, 9.139, 7.828], [3.044, 9.486, 8.724], [8.026, 3.65, 8.855], [4.315, 6.923, 2.848], [10.888, 8.266, 2.363], [9.719, 5.986, 6.071]], "O": [[0.355, 1.026, 2.785], [2.495, 8.412, 0.505], [7.237, 9.015, 7.168], [4.372, 8.046, 5.632], [9.969, 10.953, 11.105], [2.09, 1.55, 9.03], [4.695, 1.152, 10.246], [1.903, 10.121, 1.996], [6.409, 6.458, 11.011], [2.729, 8.232, 9.114], [11.075, 5.886, 6.079], [5.636, 1.418, 2.782], [8.517, 9.309, 0.435], [8.141, 3.183, 1.309], [10.379, 5.889, 1.093], [7.524, 3.647, 3.737], [4.381, 5.532, 6.263], [0.49, 9.876, 8.966], [9.005, 6.681, 10.222], [9.082, 7.026, 6.719], [7.48, 4.51, 9.753], [3.818, 2.905, 1.634], [0.408, 7.452, 10.505], [1.826, 1.159, 0.542], [6.085, 4.633, 1.741], [7.092, 6.798, 8.471], [1.013, 7.95, 2.324], [3.49, 10.405, 9.646], [1.468, 0.57, 6.257], [10.027, 2.883, 4.046], [2.755, 9.942, 4.826], [10.626, 0.909, 7.864], [2.253, 5.87, 7.292], [9.913, 7.437, 2.838], [1.776, 7.543, 5.309], [4.192, 5.506, 8.61], [10.295, 0.528, 5.13], [5.079, 6.294, 3.806], [4.454, 4.605, 10.843], [0.659, 3.505, 7.896], [4.408, 6.591, 1.535], [10.949, 9.746, 6.687], [9.262, 3.906, 8.307], [2.968, 0.966, 3.021], [10.658, 2.393, 10.042], [6.678, 6.805, 5.847], [10.54, 9.488, 1.797], [7.153, 0.42, 6.919], [2.948, 9.832, 7.399], [8.235, 10.437, 9.084], [4.045, 0.722, 6.072], [8.275, 2.556, 5.97], [3.117, 3.023, 6.936], [5.671, 10.587, 8.828], [2.77, 3.805, 9.5], [3.438, 7.929, 3.216], [0.551, 7.81, 7.725], [8.414, 5.713, 2.409], [9.009, 5.032, 5.397], [11.04, 4.987, 9.887], [2.607, 6.022, 10.41], [4.06, 2.837, 4.414], [7.335, 0.499, 0.16], [7.331, 2.547, 8.464], [5.706, 2.644, 6.457], [8.903, 0.749, 2.929]], "Si": [[3.044, 8.367, 4.748], [7.115, 2.032, 6.941], [10.229, 1.286, 3.709], [7.029, 10.392, 7.974], [5.155, 6.639, 5.396], [8.335, 10.656, 10.649], [1.128, 6.803, 6.601], [8.758, 3.561, 4.819], [1.732, 0.53, 2.081], [7.515, 6.132, 9.871], [10.679, 3.661, 9.048], [5.322, 5.567, 0.673], [7.545, 7.423, 7.054], [4.217, 2.336, 5.946], [10.506, 6.257, 10.693], [11.067, 0.185, 6.492], [2.813, 10.862, 6.156], [4.156, 2.061, 2.979], [2.138, 2.967, 8.207], [2.053, 7.513, 10.407], [7.572, 4.363, 2.265]], "Zr": [[7.403, 1.462, 1.9], [3.344, 2.395, 10.962], [0.346, 0.619, 9.652]]}}, "run_times": ["melt and quench on the learned potential PET-MAD-S 1.6, 6 runs (97 to 102 atoms): 7,057 to 8,388 s each on 4 vCPUs (AMD EPYC).", "r²SCAN+rVV10 relaxation in VASP, 6 runs (97 to 102 atoms): 224 to 843 s each on 16 vCPUs (AMD EPYC, Intel Xeon).", "r²SCAN response to a field in VASP, 4 runs (97 to 102 atoms): 838 to 1,866 s each on 16 vCPUs (AMD EPYC, Intel Xeon).", "r²SCAN response to a field in VASP (again, by damped steps, as the Born charges had missed their sum rule), 3 runs (97 to 102 atoms): 1,143 to 3,081 s each on 16 vCPUs (AMD EPYC, Intel Xeon).", "r²SCAN+rVV10 force constants in VASP, 4 runs (97 to 102 atoms): 421 to 602 s each on 16 vCPUs (AMD EPYC, Intel Xeon).", "r²SCAN+rVV10 elastic constants in VASP, 6 runs (97 to 102 atoms): 674 to 1,659 s each on 16 vCPUs (AMD EPYC, Intel Xeon).", "HSE06 levels in VASP, 4 runs (97 to 102 atoms): 124 to 231 s each on 16 vCPUs (AMD EPYC, Intel Xeon).", "r²SCAN optical spectrum in VASP, 4 runs (97 to 102 atoms): 427 to 727 s each on 16 vCPUs (AMD EPYC, Intel Xeon)."]}